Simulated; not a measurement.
{"formula": "La3CuSiS7", "space_group": "P6_3", "property": "spontaneous polarisation and its reversal", "method": {"name": "r²SCAN, by the Berry phase along a path from a relaxed non-polar structure, at 0 K", "program": "The DFT code, with our own scripts for that structure, the path, the branch and the barrier", "known_error": "The error of these figures isn't known, since our tests against measurement counted no such run."}, "notes": ["Of four far references that were found, DFT was given only the two that a learned potential, PET-OMat, chose after relaxing each itself. No value here is the potential's.", "References were sought only in the crystal's primitive cell. An antipolar order that needs a larger cell wasn't tried, and could lie far lower, even below the crystal.", "The search can miss a real ferroelectric, as in our tests it did NaNO₂, which reverses by turning its groups.", "The remaining notes are on the crystal's structure and ground state.", "r²SCAN puts Cu's and Ag's filled d levels too high, so such a compound's gap is typically 0.6 to 1.1 eV too narrow, and can close."], "caution": "Some of these results are doubtful; see the notes after them.", "values": {"spontaneous_polarisation_μC_per_cm2": null, "switching_barrier_upper_bound_meV_per_atom": null, "polar_well_depth_upper_bound_meV_per_atom": null, "ideal_switching_field_upper_bound_MV_per_cm": null}, "structure": {"cell": {"a": 10.358, "c": 5.851}, "sites": [["La", "6c", 0.1233, 0.3568, 0], ["Cu", "2a", 0, 0, 0.0223], ["Si", "2b", "1/3", "2/3", 0.4138], ["S", "2b", "1/3", "2/3", 0.7732], ["S", "6c", 0.0843, 0.2466, 0.5135], ["S", "6c", 0.1161, 0.5899, 0.2752]], "relaxed_in": "r²SCAN", "starting_structure": "a calculated one from the Materials Project"}, "ground_state": {"method": "r²SCAN", "program": "dft", "energy_above_hull_meV_per_atom": 0, "magnetic_order": "none"}, "notes_on_the_results": {"notes": ["This run failed a check, so its figures are only in these notes, as calculated, and aren't given as values. The route that was found is so long and so high that it says little of the crystal's own polarisation.", "The polarisation came out as 49.8 μC/cm², along +c. The polarisation is the change from the reference, a non-polar structure halfway to the reversed crystal, on the one branch that the Berry phase follows over 11 points of a path from there to the crystal, which are interpolated and not relaxed. It is the charge that this route carries, and one that moves other atoms, or turns whole molecules, can give another size or the opposite sign.", "Relaxed with its symmetry held, the reference has space group P6_3/m, and came out 212 meV per atom above the crystal.", "With its own axes and origin, it has a = 10.791 Å and c = 5.348 Å, with La at 6h (0.3576, 0.1041, 0.25), Cu at 2a (0, 0, 0.25), Si at 2c (1/3, 2/3, 0.25), S at 2d (2/3, 1/3, 0.25), S at 6h (0.0644, 0.8319, 0.25) and S at 6h (0.1118, 0.5592, 0.25).", "From the reference to the crystal, the crystal's sites move along the polarisation by La +0.72, Cu +0.85, Si +0.22, S1 −0.61, S2 +0.80 and S3 −0.60 Å, measured from the mean of the S atoms.", "Barrier to reversal: 212 meV per atom, since the reference is the top of the path. Another route could be easier.", "Ideal switching field: 57.2 MV/cm, from the path's steepest slope of the energy against the polarisation, with the whole crystal turning over at once. Real crystals switch at far lower fields, by moving the walls between domains, if they don't break down first.", "The path has a gap at every point that was calculated, and the reference's is 1.36 eV.", "Another reference, in space group P6_3/mmc, lies 270 meV per atom above the crystal. Its unrelaxed path's barrier is 270 meV per atom. It gives the same polarisation.", "The search found only far references, which take a large shear, or a shift of over 1.2 Å for some atom or 0.56 Å as a root mean square. A real crystal may well not switch by so long a route."]}, "run_times": {"this_property": ["The learned potential PET-OMat, screening of polarisation-switching paths (24 atoms, 4 paths): 24 s on 4 vCPUs (AMD EPYC).", "r²SCAN relaxation, 5 runs (24 atoms): from 10 s (45 k-points, 2 steps) to 18 s (36 k-points, 8 steps) on 16 vCPUs (AMD EPYC), summing to 70 s.", "r²SCAN single point (24 atoms, 112 k-points): 9 s on 16 vCPUs (AMD EPYC).", "r²SCAN single point with band energies, 2 runs (24 atoms): 15 s (45 k-points, bands at 32 k-points) and 24 s (54 k-points, bands at 50 k-points) on 16 vCPUs (AMD EPYC).", "r²SCAN single point with band energies, 2 runs (24 atoms, bands at 3 k-points): 33 s (54 k-points) and 36 s (45 k-points) on 4 vCPUs.", "r²SCAN single point with Berry-phase polarisation, 21 runs (24 atoms, 54 k-points): 15 to 57 s each on 4 vCPUs, summing to 9.4 min.", "Together these used 75 vCPU-minutes."]}}